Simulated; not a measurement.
{"formula": "Mg2TaN3", "space_group": "Cmc2_1", "property": "phonon spectrum", "method": {"name": "harmonic phonons by finite displacements in r²SCAN", "program": "The DFT code for the forces and phonopy 4.13 for the interpolation, with our own scripts for the force constants and sums", "known_error": "In our tests of r²SCAN on insulators without moments, the highest optical frequency at Γ, without any longitudinal shift, was typically 1.3% from the measured one (91 crystals) and the entropy at 298 K 1.2% (62), with nine in ten within about 6 and 4%, but one soft polar mode was 30% too low."}, "notes": ["The force constants are from frozen waves at 6 distinct wavevectors, on a superlattice that is at least 10 Å across.", "The LO–TO splitting is from Born charges and ε∞ found by perturbation theory with r²SCAN.", "The optical frequencies at Γ are without the shift of the longitudinal modes.", "The sums over the modes are given whether or not the crystal survives to each temperature, and leave out anharmonicity and thermal expansion.", "An instability between the calculated wavevectors could be missed, as could a weak one to a uniform strain.", "The Debye temperature is that of a Debye spectrum with the same mean frequency, and can lie far from the usual one, which rests on the sound waves.", "The dispersion's lines are in the reciprocal axes of the conventional cell, and run from Γ up to the wave that doubles the primitive cell. A point with * is interpolated, which is least sure for the lowest branches, and can make a real mode imaginary. At ζ = 0 the longitudinal modes have their shift for that direction.", "Wavevectors q are in the reciprocal axes of the conventional cell.", "The values leave out spin–orbit coupling.", "The remaining notes are on the crystal's structure and ground state.", "The gap in r²SCAN is typically 20 to 30% too narrow, by our tests."], "values": {"has_imaginary_modes": false, "highest_frequency_cm-1": 886, "optical_frequencies_at_gamma_cm-1": [136, 149, 192, 228, 248, 252, 269, 271, 300, 301, 322, 323, 341, 343, 358, 430, 440, 444, 457, 471, 487, 494, 504, 527, 537, 568, 611, 649, 676, 723, 729, 850, 860], "highest_longitudinal_frequency_at_gamma_cm-1": 873, "frequencies_at_zone_boundary_cm-1": {"q = (1, 0, 0)": [92, 92, 113, 140, 164, 175, 177, 182, 262, 268, 282, 282, 295, 299, 310, 344, 347, 359, 430, 434, 451, 469, 469, 482, 509, 510, 525, 557, 594, 614, 651, 680, 718, 830, 861, 886], "q = (1/2, 1/2, 0)": [97, 98, 118, 122, 145, 175, 209, 222, 235, 254, 260, 276, 305, 310, 327, 328, 353, 359, 424, 441, 445, 461, 479, 487, 510, 518, 531, 533, 578, 616, 654, 708, 763, 787, 864, 872], "q = (0, 0, 1/2)": [98, 98, 100, 100, 122, 122, 157, 157, 224, 224, 290, 290, 294, 294, 350, 350, 380, 380, 411, 411, 484, 484, 486, 486, 510, 510, 534, 534, 601, 601, 722, 722, 725, 725, 865, 865], "q = (1/2, 1/2, 1/2)": [105, 105, 128, 128, 158, 158, 186, 186, 204, 204, 238, 238, 271, 271, 354, 354, 374, 374, 423, 423, 468, 468, 480, 480, 518, 518, 540, 540, 603, 603, 712, 712, 750, 750, 869, 869], "q = (1, 0, 1/2)": [109, 109, 131, 131, 148, 148, 196, 196, 199, 199, 222, 222, 302, 302, 320, 320, 395, 395, 428, 428, 465, 465, 490, 490, 511, 511, 525, 525, 608, 608, 683, 683, 773, 773, 873, 873]}, "dispersion_cm-1": {"(ζ, 0, 0)": {"ζ = 0": [0, 0, 0, 136, 149, 192, 228, 248, 252, 270, 271, 301, 308, 322, 323, 341, 343, 358, 430, 440, 445, 465, 471, 487, 494, 527, 537, 541, 568, 611, 649, 676, 723, 850, 860, 873], "ζ = 1/2*": [55, 57, 96, 133, 160, 183, 206, 208, 255, 274, 283, 284, 300, 307, 323, 338, 352, 354, 433, 435, 450, 468, 468, 485, 503, 518, 526, 554, 581, 612, 650, 676, 722, 839, 861, 881], "ζ = 1": [92, 92, 113, 140, 164, 175, 177, 182, 262, 268, 282, 282, 295, 299, 310, 344, 347, 359, 430, 434, 451, 469, 469, 482, 509, 510, 525, 557, 594, 614, 651, 680, 718, 830, 861, 886]}, "(0, ζ, 0)": {"ζ = 0": [0, 0, 0, 136, 149, 192, 228, 251, 252, 269, 271, 300, 301, 323, 329, 341, 343, 359, 430, 440, 444, 457, 471, 492, 494, 504, 537, 544, 568, 622, 649, 723, 729, 803, 850, 873], "ζ = 1/2*": [79, 94, 118, 127, 151, 172, 200, 213, 251, 254, 260, 286, 293, 315, 326, 336, 349, 359, 423, 440, 448, 459, 472, 491, 508, 513, 531, 539, 577, 617, 653, 716, 755, 784, 860, 878], "ζ = 1": [92, 92, 113, 140, 164, 175, 177, 182, 262, 268, 282, 282, 295, 299, 310, 344, 347, 359, 430, 434, 451, 469, 469, 482, 509, 510, 525, 557, 594, 614, 651, 680, 718, 830, 861, 886]}, "(0, 0, ζ)": {"ζ = 0": [0, 0, 0, 136, 149, 192, 233, 248, 252, 269, 271, 300, 306, 322, 323, 342, 343, 358, 430, 444, 457, 471, 487, 489, 494, 504, 527, 540, 583, 611, 676, 723, 729, 770, 860, 864], "ζ = 1/4*": [55, 55, 78, 128, 138, 161, 202, 204, 207, 261, 269, 299, 307, 310, 344, 352, 361, 367, 417, 421, 479, 480, 486, 487, 501, 505, 530, 538, 590, 608, 691, 723, 728, 754, 862, 865], "ζ = 1/2": [98, 98, 100, 100, 122, 122, 157, 157, 224, 224, 290, 290, 294, 294, 350, 350, 380, 380, 411, 411, 484, 484, 486, 486, 510, 510, 534, 534, 601, 601, 722, 722, 725, 725, 865, 865]}}, "density_of_states": {"bin_width_cm-1": 50, "percent_of_modes": [0, 4, 8, 8, 8, 9, 7, 6, 6, 11, 11, 2, 3, 3, 5, 2, 1, 6]}, "mean_frequency_cm-1": 411, "mean_frequency_by_element_cm-1": {"Mg": 314, "Ta": 186, "N": 550}, "debye_temperature_of_the_mean_frequency_K": 788, "widest_gap_cm-1": 27, "branch_groups": [{"branches": 18, "range_cm-1": [0, 395], "kinetic_energy_percent": {"Mg": 55, "Ta": 31, "N": 14}}, {"branches": 10, "range_cm-1": [411, 557], "kinetic_energy_percent": {"N": 79, "Mg": 20}}, {"branches": 2, "range_cm-1": [568, 622], "kinetic_energy_percent": {"N": 93}}, {"branches": 6, "range_cm-1": [649, 886], "kinetic_energy_percent": {"N": 94}}], "zero_point_energy_meV_per_atom": 76.4, "vibrational_free_energy_meV_per_atom": {"50 K": 76, "100 K": 75, "200 K": 68, "298 K": 54, "600 K": -22, "1000 K": -177}, "vibrational_entropy_J_per_K_mol_atoms": {"50 K": 0.9, "100 K": 3.6, "200 K": 10.3, "298 K": 16.6, "600 K": 31.0, "1000 K": 42.9}, "isochoric_heat_capacity_J_per_K_mol_atoms": {"50 K": 2.1, "100 K": 6.2, "200 K": 13.5, "298 K": 17.8, "600 K": 22.6, "1000 K": 24.0}, "isochoric_specific_heat_at_298_K_J_per_g_K": 0.394, "mean_on_site_force_constant_N_per_m": {"Mg": 158, "Ta": 645, "N": 280}, "rms_displacement_along_one_axis_at_298_K_Å": {"Mg": 0.078, "Ta": 0.06, "N": 0.076}, "rms_displacement_along_one_axis_at_0_K_Å": {"Mg": 0.051, "Ta": 0.027, "N": 0.053}, "rms_displacement_by_axis_at_298_K_Å": {"Mg": {"a": 0.074, "b": 0.073, "c": 0.086}, "Ta": {"a": 0.058, "b": 0.056, "c": 0.067}, "N": {"a": 0.073, "b": 0.072, "c": 0.083}}}, "structure": {"cell": {"a": 10.123, "b": 5.94, "c": 5.259}, "sites": [["Mg", "8b", 0.1696, 0.1612, 0], ["Ta", "4a", 0, 0.3321, 0.4995], ["N", "4a", 0, 0.3498, 0.876], ["N", "8b", 0.1557, 0.176, 0.3994]], "relaxed_in": "r²SCAN", "starting_structure": "a calculated one from the Materials Project"}, "ground_state": {"method": "r²SCAN", "program": "dft", "energy_above_hull_meV_per_atom": 53, "magnetic_order": "none"}, "notes_on_the_results": {"notes": ["The zone's boundary is listed only where a wave doubles the cell. The softest mode there has 83% of its kinetic energy on Ta and 11% on N, and moves the atoms mostly along b.", "The remaining notes are on the crystal's structure and ground state.", "The crystal lies 53 meV per atom above another structure of this formula, one built by analogy with a form of Mg₂NbN₃, in space group C2/m."]}, "run_times": {"this_property": ["r²SCAN single point, 23 runs (12 atoms, 128 k-points): 13 to 20 s each on 4 vCPUs (AMD EPYC), summing to 6.1 min.", "r²SCAN single point, 67 runs (24 atoms, 64 k-points): 7 to 18 s each on 16 vCPUs, summing to 14 min.", "r²SCAN DFPT permittivity and Born charges with their ground state (12 atoms, 72 k-points, further k-points of its own for the field's response): 12 s on 16 vCPUs (AMD EPYC).", "phonopy, phonon spectrum and thermal properties from given force constants (12 atoms): 4 s on 4 vCPUs (AMD EPYC).", "phonopy, phonon density of states from given force constants (12 atoms): 3 s on 4 vCPUs (AMD EPYC).", "phonopy, phonon dispersion from given force constants (12 atoms): 2 s on 4 vCPUs (AMD EPYC).", "Together these used 4.3 vCPU-hours."]}}